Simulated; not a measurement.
{"formula": "NaAlTe2", "space_group": "I4/mcm", "property": "surface energy and band edges", "of": {"face": "(1 0 0)", "termination": "Te, with NaAl at 1.42 Å beneath it as cut"}, "method": {"name": "r²SCAN+rVV10 on a slab, with HSE06 for the band edges that are marked so", "program": "dft", "known_error": "In our tests on ten faces, ionisation energies were on average 0.4 eV off in HSE06 and 0.8 in r²SCAN, and up to 1.1 and 1.7 too low (MgO), and seven faces' affinities 0.3 and 0.4 eV off on average, and up to 0.9 and 1.2; the surface energy is untested."}, "notes": ["The cut breaks 14.3 Na–Te (3.48 Å) bonds per nm², for the two new faces together.", "The slab is bare and stoichiometric. A learned potential (PET-OMat) chose its cut and starting positions, from which r²SCAN+rVV10 relaxed it, with its middle held. A reconstruction may have been missed.", "The values leave out spin–orbit coupling.", "The remaining notes are on the crystal's structure and ground state.", "The gap in r²SCAN+rVV10 is typically 20 to 30% too narrow, by our tests."], "values": {"surface_energy_J_per_m2": 0.26, "ionisation_energy_eV": 5.79, "electron_affinity_eV": 4.06, "ionisation_energy_hse06_eV": 6.0, "electron_affinity_hse06_eV": 3.98, "gap_at_face_eV": 1.73, "tensile_surface_stress_averaged_over_directions_N_per_m": 0.8, "outer_atoms_move_out_from_slab_middle_A": {"Te": 0.1}}, "structure": {"cell": {"a": 8.2, "c": 6.823}, "sites": [["Na", "4a", 0, 0, 0.25], ["Al", "4b", 0, 0.5, 0.25], ["Te", "8h", 0.1738, 0.6738, 0]], "relaxed_in": "r²SCAN+rVV10", "starting_structure": "a calculated one from the Materials Project", "slab": {"atoms": 40, "thickness_A": 20.5, "surface_cell": {"a": 6.82, "b": 8.2, "gamma": 90.0}}}, "ground_state": {"method": "r²SCAN+rVV10", "program": "dft", "energy_above_hull_meV_per_atom": 0, "magnetic_order": "none"}, "run_times": {"this_property": ["The learned potential PET-OMat, first guess at the structure, which DFT may not use (8 atoms): 11 s on 4 vCPUs (Intel Xeon).", "The learned potential PET-OMat, screening and relaxations of candidate slabs, 3 runs (at most 128 atoms): from 77 s (1 face) to 3.1 min (13 faces) on 16 vCPUs, summing to 5.8 min.", "r²SCAN+rVV10 relaxation in a fixed cell, 3 runs (6 k-points, cell with vacuum): from 9 s (24 atoms, 6 steps) to 81 s (32 atoms, 14 steps) on 16 vCPUs (AMD EPYC), summing to 2.0 min.", "r²SCAN+rVV10 single point, 3 runs: from 8 s (8 atoms, 48 k-points) to 22 s (24 atoms, 9 k-points, cell with vacuum) on 4 vCPUs (AMD EPYC), summing to 49 s.", "r²SCAN+rVV10 single point, 3 runs (cell with vacuum): from 11 s (40 atoms, 9 k-points) to 15 s (32 atoms, 6 k-points) on 16 vCPUs (AMD EPYC), summing to 40 s.", "r²SCAN+rVV10 single point, 4 runs: from 4 s (8 atoms, 54 k-points) to 96 s (64 atoms, 6 k-points, cell with vacuum) on 4 vCPUs, summing to 2.6 min.", "r²SCAN+rVV10 single point with band energies, 2 runs (cell with vacuum): 26 s (40 atoms, 9 k-points, bands at 16 k-points) and 56 s (64 atoms, 6 k-points, bands at 14 k-points) on 16 vCPUs (AMD EPYC).", "r²SCAN+rVV10 single point with band energies (8 atoms, 45 k-points, bands at 1 k-point): 6 s on 4 vCPUs (AMD EPYC).", "HSE06 single point with band energies (8 atoms, 45 k-points, bands at 5 k-points): 11 s on 16 vCPUs (AMD EPYC).", "HSE06 single point, 2 runs (4 k-points, cell with vacuum): 26 s (24 atoms) and 1.7 min (48 atoms) on 16 vCPUs (AMD EPYC).", "r²SCAN+rVV10 relaxation in a fixed cell, 2 runs (6 k-points, cell with vacuum): 4 s (48 atoms, 5 steps) and 4 s (64 atoms, 4 steps) on one H100 GPU.", "r²SCAN+rVV10 single point with band energies (8 atoms, 3×3×3 k-mesh, bands at 1 k-point): 3 s on 4 vCPUs (AMD EPYC 9R45).", "Together these used 3.5 vCPU-hours and 9 s of an H100.", "These runs were for 3 cuts of its faces together."]}}